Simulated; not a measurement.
{"formula": "Mn2Pd3Au4", "space_group": "C2/m", "property": "orbital make-up of the electronic states", "method": {"name": "r²SCAN, with Löwdin's projections of the states", "program": "our DFT code", "known_error": "In our tests on 61 crystals, our DFT code and VASP agreed within 0.05 eV on a centre and 1 point on a share nine times in ten, but another choice of orbitals often changes a share by 10 to 60% of itself, and typically moves a centre by 0.1 eV, or by 0.3 for an early metal's d and 0.7 for a metal's p."}, "notes": ["Our DFT code projects the states on free atoms' orbitals, made orthogonal by Löwdin's method, and our own script averages over energy, so counts and shares are approximate.", "A shell's centre is the mean energy of the middle 80% of its filled states, over all its element's atoms, and its marks are the means around their 10% and 90% points. Its count includes its share of the bonds, so a formally empty shell has one too.", "Energies are from the Fermi level, and states are counted down to −12 eV. A shell may have gaps between its marks, so its centre is a mean and needn't be a level. Weight in a distant band can pull a mark far out, and the centre too.", "Densities of states are of both spins, and are converged to about 5%, except beside narrow peaks and in dips. Those at the Fermi level are averaged over about 0.1 eV, so beside a steep edge they take in its tail.", "These states are calculated without spin–orbit coupling, which would split Au 5d.", "The remaining notes are on the crystal's structure and ground state.", "r²SCAN can give a metal moments that are too large, or that the real one lacks, and can choose the wrong order."], "caution": "Some of these results are doubtful; see the notes after them.", "values": {"filled_shells": {"Mn 3d": {"electrons_per_atom": 5.4, "centre_eV": -3.43, "lower_mark_eV": -5.3, "upper_mark_eV": -1.6}, "Pd 4d": {"electrons_per_atom": 9.5, "centre_eV": -2.64, "lower_mark_eV": -5.2, "upper_mark_eV": -1.2}, "Au 5d": {"electrons_per_atom": 9.7, "centre_eV": -4.58, "lower_mark_eV": -6.2, "upper_mark_eV": -2.2}}, "states_at_the_fermi_level_per_eV_per_atom": 0.28, "mean_states_per_eV_per_atom_in_ranges_from_the_fermi_level": {"−1.5 to 0 eV": 0.71, "−0.3 to 0 eV": 0.33, "0 to 0.3 eV": 0.28, "0 to 1.5 eV": 0.39}, "shares_at_the_fermi_level_percent": {"Pd 4d": 25, "Mn 3d": 13, "Au 5d": 11, "the rest": 51}, "states_at_the_fermi_level_per_eV_per_atom_of_its_element": {"Mn 3d": 0.17, "Pd 4d": 0.21, "Au 5d": 0.072}}, "structure": {"cell": {"a": 12.168, "b": 3.951, "c": 6.347, "beta": 108.86}, "sites": [["Mn", "4i", 0.3394, 0, 0.005], ["Pd", "2a", 0, 0, 0], ["Pd", "4i", 0.116, 0, 0.6826], ["Au", "4i", 0.2218, 0, 0.3186], ["Au", "4i", 0.4461, 0, 0.6689]], "relaxed_in": "r²SCAN", "starting_structure": "a calculated one from the Alexandria database"}, "ground_state": {"method": "r²SCAN", "program": "our DFT code", "energy_above_hull_meV_per_atom": 34, "magnetic_order": "antiferromagnetic"}, "notes_on_the_results": {"notes": ["Within 1.5 eV of the Fermi level the density of states, per eV and atom and averaged over about 0.1 eV, is highest (1.72) at the lower end of that range. Within 1.5 eV of the Fermi level it is lowest (0.26) at +0.35 eV.", "The rest of the states lies in shells that aren't named, such as most elements' outer s, or in no orbital, as between the atoms. At the Fermi level it is so large that the named shells are a poor description. Most metals' empty p shells aren't projected on, so their neighbours' counts and shares take in part of that weight."]}, "run_times": {"this_property": ["Our DFT code, r²SCAN single point with density of states (18 atoms, 10×10×10 k-mesh, 18×18×18 k-mesh for the density of states, spin-polarised): 12 min on 16 vCPUs (AMD EPYC)."]}}